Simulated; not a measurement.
{"formula": "NaCrPuO6", "space_group": "C2/c", "property": "Bader charges", "method": {"name": "r²SCAN+U (U = 1 eV on Cr and 1 eV on Pu), with Bader's analysis of the density", "program": "our DFT code", "known_error": "In our tests on over 100 crystals, our DFT code's and VASP's mean charges of an element differed by 0.01 e in the median, and by about 0.3 e at most, in perchlorates, where our DFT code's match a calculation with all the electrons."}, "notes": ["A Bader charge is not an oxidation state: in a salt it's usually smaller, and in an alloy it also counts how the atoms share the space.", "Our own script averages the atoms' charges, and gives any maximum of the density on a bond between two like atoms of a non-metal or metalloid to those atoms.", "The values leave out spin–orbit coupling.", "The remaining notes are on the crystal's structure and ground state.", "An order of f orbitals can distort a crystal far more here than it really does.", "With spin–orbit coupling a gap in r²SCAN+U is usually too narrow, so it needn't be nearer the real one than the gap without.", "r²SCAN+U can choose the wrong magnetic order, or give one to a crystal that really has none."], "caution": "The crystal's structure or ground state is in some doubt; see the notes after the results.", "structure": {"cell": {"a": 4.298, "b": 12.171, "c": 10.286, "beta": 98.79}, "sites": [["Na", "4a", 0, 0, 0], ["Cr", "4e", 0, 0.4207, 0.25], ["Pu", "4e", 0, 0.6787, 0.25], ["O", "8f", 0.1446, 0.494, 0.6498], ["O", "8f", 0.1606, 0.1736, 0.1253], ["O", "8f", 0.2235, 0.1539, 0.666]], "relaxed_in": "r²SCAN+U (U = 1 eV on Cr and 1 eV on Pu)", "starting_structure": "a calculated one from the Alexandria database"}, "values": {"mean_charges_e": {"Na": 0.91, "Cr": 2.18, "Pu": 2.54, "O": -0.94}, "mean_basin_volumes_Å3": {"Na": 8.8, "Cr": 7.1, "Pu": 17.0, "O": 16.6}}, "ground_state": {"method": "r²SCAN+U", "program": "our DFT code", "energy_above_hull_meV_per_atom": 45, "magnetic_order": "ferromagnetic", "kind_of_order_is_decided_in_this_method": false}, "notes_on_the_results": {"notes": ["The remaining notes are on the crystal's structure and ground state.", "The crystal's relaxation moved far from the starting structure.", "The crystal's relaxation began in space group P-31c with 18 atoms in the primitive cell, and didn't keep that symmetry.", "The ground state's moments on plutonium are the spins alone, without the orbital moments that spin–orbit coupling brings. The real moments on plutonium, and their order, may be quite different, or they may vanish.", "The magnetic order is undecided, since the lowest states are too close to rank with confidence."]}, "run_times": {"this_property": ["Our DFT code, r²SCAN+U single point with Bader charges (18 atoms, 160 k-points, spin-polarised): 24 s on 16 vCPUs (AMD EPYC)."]}}